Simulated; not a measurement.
{"property": "formation energy and charge levels of a defect in a 2D semiconductor or insulator", "host": "monolayer PdS₂ (pentagonal)", "formula": "PdS2", "defect": "H on a site of S", "symbol": "H_S", "series": ["Atoms on a site of S, in monolayer PdS₂, with what is put in changing", "Monolayers with H on the site of an anion, with the host changing"], "method": "Plane-wave PAW DFT in our DFT code, on a free-standing monolayer that repeats only in its plane, with no symmetry and no vibrations. r²SCAN+rVV10 made 86 rough relaxations in a cell of 48 sites at one k-point, from different sites, remade bonds, random moves and net spins, and from the lowest neutral shapes among 120 relaxations in a learned potential. The search had no starts from the learned potential PET-MAD. In 3,051 other cases its starts gave a neutral form over 0.1 eV (4% of a typical gap) below the other first starts' in 1.0%, and such a form of another defect in 2.4%. That test covered only neutral states. r²SCAN+rVV10 relaxed the lowest few at each charge in the main cell of 72 sites at Γ, and HSE06, which has no dispersion here, relaxed the lowest few of those, and each charge's shape at the next. r²SCAN+rVV10 also tried HSE06's lowest. rev-vdW-DF2 relaxed only r²SCAN+rVV10's lowest, or failing that HSE06's. Each of these three functionals has its own lattice, which is held. Forces were brought under 0.025 eV/Å. The charges from −2 to +2 were tried. The screened hybrid is a single point on HSE06's structure. It is r²SCAN with a share of exact exchange that follows the sheet's calculated screening, from 7% at short range to 100% at long range. Spin–orbit coupling is only in the values that name it, which are single points with any moment along the normal. Each listed charge's lowest state in the main cell was tested by our DFT code's search for lower electronic states. A charged cell is corrected to a lone defect by our own form of the dielectric-slab correction (after Komsa and others, Phys. Rev. X 4, 031044), with r²SCAN+rVV10's static polarisabilities and the far atoms' potentials.", "lab_check_and_known_error": "This kind missed its lab check for levels, sites and ionisation energies, and passed it for the type of doping. The levels were measured by tunnelling in Mo and W dichalcogenides on substrates, while these sheets are free, and are themselves uncertain by 0.1 to 0.35 eV. With spin–orbit shifts added, HSE06's one-electron levels missed 21 measured depths by 0.30 eV on average (14% of the gap, against a mark of 10%), mostly by being shallower, and ordered 87% of clearly different pairs rightly. Its charge transition levels missed 12 by 0.29 eV (15%), the screened hybrid's by 0.27 (14%), and both ordered only 55% rightly. HSE06 had the measured type of doping in 24 of 26 cases, and the site, shape or spin in 10 of 14, some of them measured on thicker crystals, and two hosts' ionisation energies missed by 3% on average. Before doubtful measurements were set aside those were 25 of 29, 10 of 15 and, for three hosts, 6%. No formation energy was checked against a measurement. In r²SCAN+rVV10, and mostly in Mo and W dichalcogenides, a cell about twice as large moved formation energies and levels by 0.02 eV on average (under 1% of the mean energy or gap), though a shallow carrier's can move by 0.2. In that functional VASP repeated 49 formation energies to 0.02 eV on average (0.7% of their mean size), and 99 levels to under 0.01 eV (0.3% of the gap). In 59 cases from across this kind, a search with three times the starts found an HSE06 state that was over 0.1 eV lower (4% of a typical gap) at 10 of 195 charges, by up to 0.85 eV, though at none in a Mo or W dichalcogenide.", "definitions": "A defect counts as named while its guests stay near their sites and no other atom leaves its own by most of a bond. Other defects of the same atoms, such as swaps, weren't searched in full. Charge transition levels are thermodynamic, between the lowest shapes and spins found at each charge, and include the weakly screened energy of charging a sheet in vacuum. Of the band gaps, only the screened hybrid's and G₀W₀'s have that energy too, so a level just beyond another method's edge (a negative depth) can be inside a free sheet's gap. The screened hybrid's depths can be a few tenths of an eV too large, as its gap is mostly wider than G₀W₀'s and lacks spin–orbit coupling. A substrate or a dielectric would narrow the gap, and make donors and acceptors shallower. A carrier spreads over the cell if its mean weight on the outer half of the atoms is over 60% of that on all. A charge that is only such a carrier isn't counted, and a method that doesn't hold a charge has no value for its levels. A defect that is positive at mid-gap acts as a donor, and one that is negative as an acceptor, while a neutral one may still be a deep trap. There two charges are given where a level lies within 0.1 eV, and a neutral defect's spread carrier counts as given up. The screening length is 2π times the in-plane polarisability. One-electron levels are Kohn–Sham eigenvalues above that method's valence band, aligned by the far atoms with no charge correction. They're among the ten bands on either side of the last filled one, less those that spread over the cell. Without spin or spin–orbit coupling each holds two electrons. HSE06's solid reservoirs have r²SCAN+rVV10's cells, which are scaled to its own minimum unless they hold layers, chains or molecules. In a limit that is rich in one of the host's elements, the monolayer sets the other's, and no further compound is considered. A method in which the monolayer is unstable against its elements has no such limits. Heights count from the bent sheet, and nearest atoms are in Å from the defect's middle, with z along the normal. Moments are Hirshfeld's. A small v is a vacancy.", "notes": ["HSE06 suits metals poorly, so its formation energies that rest on metallic Pd are less sure, though the levels don't rest on that. In HSE06, r²SCAN+rVV10 and rev-vdW-DF2 that metal has a cohesion of about 3.0, 4.4 and 4.0 eV an atom.", "At the charge +2, r²SCAN+rVV10 didn't hold a further hole at the defect.", "In HSE06 the level to the charge -2 lies well inside the conduction band, and isn't listed."], "host_values": {"lattice_constants_Å": {"HSE06": [5.427, 5.524], "r²SCAN+rVV10": [5.407, 5.526], "rev-vdW-DF2": [5.435, 5.551]}, "bonds_in_HSE06_Å": {"S–S": [2.08], "Pd–S": [2.31, 2.32]}, "band_gap_eV": {"HSE06": 2.19, "screened hybrid": 2.76, "r²SCAN+rVV10": 1.44, "rev-vdW-DF2": 1.3, "r²SCAN+rVV10 with spin–orbit coupling": 1.41, "G₀W₀ from r²SCAN, on HSE06's structure": 2.49}, "valence_band_from_the_vacuum_eV": {"HSE06": -6.2, "screened hybrid": -6.53, "r²SCAN+rVV10": -5.75, "rev-vdW-DF2": -5.78, "r²SCAN+rVV10 with spin–orbit coupling": -5.75}, "static_screening_length_in_r²SCAN+rVV10_Å": 24.8, "formation_energy_eV_per_formula_unit": {"HSE06": -1.29, "r²SCAN+rVV10": -0.65, "rev-vdW-DF2": -0.58}}, "formation_energy_when_neutral_eV": {"from H₂ gas and α-S": {"HSE06": 2.02, "r²SCAN+rVV10": 1.99, "rev-vdW-DF2": 1.9}, "on the two limits": "They are lower bounds, since a guest's own compounds with the host's elements may form first, which can raise them by several eV.", "S-rich, with H from H₂ gas": {"HSE06": 2.02, "r²SCAN+rVV10": 1.99, "rev-vdW-DF2": 1.9}, "Pd-rich, with H from H₂ gas": {"HSE06": 1.38, "r²SCAN+rVV10": 1.67, "rev-vdW-DF2": 1.61}}, "charge_with_the_Fermi_level_at_mid_gap": {"HSE06": "0", "screened hybrid": "0", "r²SCAN+rVV10": "0", "rev-vdW-DF2": "0"}, "charges_stable_within_the_gap": {"HSE06": [1, 0, -1], "screened hybrid": [1, 0, -1]}, "charge_transition_levels": [{"transition": "(+1/0)", "from_the_vacuum_eV": {"HSE06": -5.41, "screened hybrid": -5.44, "r²SCAN+rVV10": -5.36, "rev-vdW-DF2": -5.5, "r²SCAN+rVV10 with spin–orbit coupling": -5.36}, "above_the_valence_band_eV": {"HSE06": 0.79, "screened hybrid": 1.09, "r²SCAN+rVV10": 0.39, "rev-vdW-DF2": 0.28, "r²SCAN+rVV10 with spin–orbit coupling": 0.39}, "below_the_conduction_band_eV": {"HSE06": 1.4, "screened hybrid": 1.67, "r²SCAN+rVV10": 1.04, "rev-vdW-DF2": 1.02, "r²SCAN+rVV10 with spin–orbit coupling": 1.03}}, {"transition": "(0/-1)", "from_the_vacuum_eV": {"HSE06": -4.47, "screened hybrid": -4.59, "r²SCAN+rVV10": -4.58, "rev-vdW-DF2": -4.69, "r²SCAN+rVV10 with spin–orbit coupling": -4.59}, "above_the_valence_band_eV": {"HSE06": 1.74, "screened hybrid": 1.93, "r²SCAN+rVV10": 1.17, "rev-vdW-DF2": 1.09, "r²SCAN+rVV10 with spin–orbit coupling": 1.16}, "below_the_conduction_band_eV": {"HSE06": 0.45, "screened hybrid": 0.82, "r²SCAN+rVV10": 0.26, "rev-vdW-DF2": 0.21, "r²SCAN+rVV10 with spin–orbit coupling": 0.26}}], "agreement_of_the_methods": "HSE06, r²SCAN+rVV10 and rev-vdW-DF2 agree on the sign of the formation energy from the elements, and span 0.12 eV, or 6% of the largest. HSE06, screened hybrid, r²SCAN+rVV10 and rev-vdW-DF2 agree on its charge at mid-gap. From the vacuum, the 4 functionals' (+1/0) levels span 0.14 eV, or 6% of HSE06's gap. From the vacuum, the 4 functionals' (0/-1) levels span 0.22 eV, or 10% of HSE06's gap.", "states": [{"charge": 1, "method": "HSE06", "net_spin_μB": 0, "structure": "One H lies 2.24 Å inwards and 1.16 Å sideways from a site of S, with 1 S at 1.35 Å. From it, that site's other neighbours are 2 Pd at 3.20 and 3.33 Å. Around a taken site of S, Pd–S has closed from 3.39 to 2.89 Å and Pd–S has closed from 3.48 to 3.04 Å.", "Bader_charges_e": ["H +0.03"], "one_electron_levels_in_the_gap_eV": {"HSE06": ["1.46: empty, 51% on S, 48% on Pd", "1.62: empty, 51% on S, 49% on Pd"], "r²SCAN+rVV10 with spin–orbit coupling": ["0.85 (×2): empty", "0.94 (×2): empty"]}, "charge_correction_eV": 0.73, "nearest_atoms": ["H 0.37 -0.45 1.54", "S 0.42 -0.46 0.20", "Pd -2.46 -0.23 0.06", "Pd 0.27 2.57 0.13", "Pd 0.10 -2.88 -0.12", "Pd 2.83 -0.07 -0.06", "S -1.88 3.12 -0.55", "S -2.05 -2.35 -0.72", "S -3.03 1.94 0.72", "S 2.43 2.05 0.71"]}, {"charge": 0, "method": "HSE06", "net_spin_μB": 1, "structure": "One H lies 2.19 Å inwards and 1.30 Å sideways from a site of S, with 1 S at 1.35 Å. From it, that site's other neighbours are 2 Pd at 3.27 and 3.45 Å. The sheet bends by 0.2 Å across the cell.", "largest_moments_μB": ["Pd 0.42", "S 0.10", "Pd 0.07", "S 0.05"], "Bader_charges_e": ["H +0.01"], "one_electron_levels_in_the_gap_eV": {"HSE06": ["1.01: up, filled, 53% on S, 46% on Pd", "1.63: up, empty, 50% on Pd, 49% on S", "1.65: down, empty, 51% on Pd, 48% on S"], "r²SCAN+rVV10 with spin–orbit coupling": ["0.76: filled", "0.99: empty", "1.04: empty", "1.27: empty"]}, "nearest_atoms": ["H 0.41 -0.51 1.46", "S 0.50 -0.57 0.12", "Pd -2.51 -0.12 0.05", "Pd 0.16 2.67 0.14", "Pd 0.10 -2.88 -0.15", "Pd 2.82 -0.07 -0.10", "S -1.98 3.21 -0.57", "S -2.04 -2.26 -0.71", "S 2.31 2.01 0.70", "S -3.12 2.04 0.69"], "next_states_found": [{"higher_by_eV": {"HSE06": 0.7}, "net_spin_μB": 1, "structure": "One Pd lies 0.52 Å inwards and 0.81 Å sideways from a site of S, with 1 H at 1.65 Å, 3 S at 2.28, 2.49 and 2.53 Å and 1 Pd at 2.79 Å. One H lies 0.28 Å outwards and 0.85 Å sideways from a site of S, with 2 Pd at 1.65 and 1.70 Å. A site of Pd is empty, and around it S–S is 3.18 and 3.49 Å, against 3.18 and 3.37 Å in the perfect sheet. Those two sites are 2.31 Å apart. The sheet bends by 0.3 Å across the cell."}]}, {"charge": -1, "method": "HSE06", "net_spin_μB": 0, "structure": "One Pd lies 0.52 Å inwards and 0.80 Å sideways from a site of S, with 1 H at 1.65 Å, 3 S at 2.28, 2.47 and 2.51 Å and 2 Pd at 2.78 and 3.33 Å. One H lies 0.29 Å outwards and 0.85 Å sideways from a site of S, with 2 Pd at 1.65 and 1.69 Å. A site of Pd is empty, and around it S–S is 3.32 and 3.56 Å, against 3.18 and 3.37 Å in the perfect sheet. Those two sites are 2.31 Å apart. The sheet bends by 0.3 Å across the cell.", "Bader_charges_e": ["Pd +0.34", "H -0.09"], "one_electron_levels_in_the_gap_eV": {"HSE06": ["0.07: filled, 63% on S, 37% on Pd", "0.17: filled, 72% on S, 28% on Pd", "0.44: filled, 80% on S, 20% on Pd", "2.07: empty, 50% on Pd, 48% on S"], "r²SCAN+rVV10 with spin–orbit coupling": ["0.06 (×2): filled", "0.13 (×2): filled", "0.34 (×2): filled", "1.31 (×2): empty"]}, "charge_correction_eV": 0.72, "nearest_atoms": ["Pd -0.25 0.16 -0.01", "H 0.82 1.07 0.84", "Pd 2.18 1.51 -0.07", "S 1.39 -1.69 0.47", "S -1.16 2.11 -0.76", "S -2.50 -0.51 -0.77", "S -1.20 -3.54 -1.15", "S 1.57 3.63 0.62", "S 2.72 -0.61 -0.69", "S -3.67 -1.85 0.34", "Pd -3.27 1.55 -0.07", "S -0.16 -4.56 0.30", "Pd -0.57 4.24 -0.01"], "next_states_found": [{"higher_by_eV": {"HSE06": 0.13}, "net_spin_μB": 2, "structure": "One H lies 2.12 Å inwards and 1.30 Å sideways from a site of S, with 1 S at 1.34 Å. From it, that site's other neighbours are 2 Pd at 3.31 and 3.40 Å. The sheet bends by 0.2 Å across the cell."}, {"higher_by_eV": {"HSE06": 0.17}, "net_spin_μB": 2, "structure": "One H lies 0.47 Å outwards and 1.00 Å sideways from a site of S, with 1 S at 1.35 Å. From it, that site's other neighbours are 2 Pd at 3.17 and 3.21 Å. The sheet bends by 0.2 Å across the cell."}]}], "lowest_neutral_shapes_of_the_search": [{"method": "r²SCAN+rVV10, roughly, in the small cell", "above_the_lowest_eV": 0.0, "net_spin_μB": 1, "structure": "One H lies 0.60 Å outwards and 1.08 Å sideways from a site of S, with 1 S at 1.35 Å. From it, that site's other neighbours are 2 Pd at 3.20 and 3.31 Å. The sheet bends by 0.2 Å across the cell."}, {"method": "r²SCAN+rVV10, roughly, in the small cell", "above_the_lowest_eV": 0.16, "net_spin_μB": 1, "structure": "One H lies 0.65 Å inwards and 0.54 Å sideways from a site of S, with 1 S at 1.38 Å. From it, that site's other neighbours are 2 Pd at 2.46 and 2.60 Å."}, {"method": "r²SCAN+rVV10, roughly, in the small cell", "above_the_lowest_eV": 0.47, "net_spin_μB": 1, "structure": "One H lies 0.53 Å inwards and 0.56 Å sideways from a site of S, with 2 Pd at 1.82 and 1.84 Å. From it, that site's other neighbours are 1 S at 2.53 Å."}, {"method": "r²SCAN+rVV10, roughly, in the small cell", "above_the_lowest_eV": 0.47, "net_spin_μB": 1, "structure": "One Pd lies 0.53 Å inwards and 0.81 Å sideways from a site of S, with 1 H at 1.66 Å, 3 S at 2.30, 2.47 and 2.51 Å and 2 Pd at 2.77 and 3.33 Å. One H lies 0.31 Å outwards and 0.85 Å sideways from a site of S, with 2 Pd at 1.66 and 1.71 Å. A site of Pd is empty, and around it S–S is 3.20 and 3.43 Å, against 3.19 and 3.37 Å in the perfect sheet. Those two sites are 2.32 Å apart. The sheet bends by 0.2 Å across the cell."}], "run_times": ["r²SCAN+rVV10 single point in our DFT code (48 atoms): 17 s on 4 vCPUs (AMD EPYC).", "r²SCAN+rVV10 rough relaxations of the search, up to eight in turn, in our DFT code, 17 runs (48 atoms): 43 to 2,123 s each on 4 vCPUs (AMD EPYC 9755).", "relaxations with a learned potential, and not DFT (48 atoms): 7 s on one shared H100.", "r²SCAN+rVV10 single point in our DFT code, 6 runs (72 atoms): 37 to 98 s each on 16 vCPUs (AMD EPYC, AMD EPYC 9755, Intel Xeon, Intel Xeon 6975P-C).", "r²SCAN+rVV10 relaxation in our DFT code, 12 runs (72 atoms): 78 to 331 s each on 16 vCPUs (AMD EPYC 9755, Intel Xeon 6975P-C).", "HSE06 single point in our DFT code (72 atoms): 9 s on one H200.", "HSE06 relaxation in our DFT code, 13 runs (72 atoms): 11 to 26 s each on one H100.", "HSE06 search for a lower electronic state in our DFT code, 4 runs (72 atoms): 29 to 38 s each on one H100.", "r²SCAN+rVV10 search for a lower electronic state in our DFT code, 4 runs (72 atoms): 213 to 259 s each on 16 vCPUs (AMD EPYC 9755, Intel Xeon 6975P-C, Intel Xeon Platinum 8488C).", "screened hybrid single point in our DFT code (72 atoms): 21 s on one H200.", "screened hybrid single point with a search for a lower electronic state in our DFT code, 4 runs (72 atoms): 35 to 94 s each on one H100.", "rev-vdW-DF2 single point in our DFT code (72 atoms): 27 s on 16 vCPUs (Intel Xeon).", "rev-vdW-DF2 relaxation with a search for a lower electronic state in our DFT code, 4 runs (72 atoms): 82 to 235 s each on 16 vCPUs (AMD EPYC 9755).", "r²SCAN+rVV10 spin–orbit single point in our DFT code (72 atoms): 13 s on one H200.", "r²SCAN+rVV10 spin–orbit single point with a search for a lower electronic state in our DFT code, 4 runs (72 atoms): 14 to 31 s each on one H100."]}